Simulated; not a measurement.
{"title": "A matched pair for the selective deposition of Ru: RuO₄, with no inhibitor, on Ru(0001) and on chlorinated Si₃N₄", "precursor": "RuO₄ [ruthenium tetroxide]", "co-reactant": "H₂ [hydrogen]", "series": ["Selective deposition: each precursor, with no inhibitor, on two surfaces. The first is bare Ru(0001), and the second is β-Si₃N₄(0001) with 6.0 Cl and 6.0 NH per nm²", "Selective deposition: RuO₄ [ruthenium tetroxide], with no inhibitor, on two surfaces. The first is bare Ru(0001), and the second is each member in turn"], "method": "Plane-wave PAW DFT, on periodic slabs. Learned potentials quenched any glass and proposed the poses and paths, and r²SCAN+rVV10 refined the lowest, so it gives the structures, bond lengths and charges. The other functionals' energies are single points on those structures, with hybrids only where the slab has a gap. A lower pose or path may exist, and only a few sorts of first reaction were searched.", "known_errors": "Such calculations failed our test of whether they predict a measured selectivity. A kinetic rule, which we fixed beforehand, turned their energies into a call of growth on one surface, on the other, or with no selectivity. It was right for 22 of 50 published cases (44%), where always saying “no selectivity” is right for 25. Of the 25 selective cases it got 6 and had 3 backwards, and it called 9 of the other 25 selective. Where all the functionals agreed it was right for 19 of 38. On 24 further cases it got 11, as does that same guess. This tests the slabs, the energies and that rule together, and says nothing of any one energy's accuracy. The simpler comparisons of rates that are given here weren't tested themselves, and neither they nor the methods' agreement should be read as a forecast of whether or where a film grows. Each surface is one small, ideal patch, which is taken to stay as it is. A rate is that of the most reactive site that was found, however scarce, so a face with few such sites can seem as reactive as one with many. Steps, grain boundaries, dirt, later reactions, the precursor's decomposition in the gas and the growth of nuclei are left out, so a ratio of first steps' rates isn't a film's selectivity. This method's transition states missed our check against measurements: r²SCAN+rVV10 put 18 of 19, mostly of small molecules on silicon and metals, lower against the gas than experiments do, and was off by 0.38 eV on average (76% of their mean size, or 3.7 decades in a rate at 250 °C), and rev-vdW-DF2 by 0.30 eV (59%). A second check judged r²SCAN+rVV10's mean errors by pass marks that we fixed beforehand. Its measurements are mostly of small molecules, and its desorptions mostly of weakly bound ones, near 200 K. The 55 free-energy barriers to desorption from metals were 22% off, mostly too high, which passes, but is no better than guessing one value for all (rev-vdW-DF2 was 30% off, mostly too low, and misses). Without Au and Ag r²SCAN+rVV10's error is 32%, which would miss. The 31 on bare oxides and graphite were 18% off, which passes (rev-vdW-DF2 was 29% off, and misses). The 20 prefactors of desorption were 1.5 decades off, mostly too high, which only just passes, but is no better than guessing one value for all. The 16 free-energy barriers to a first reaction on metals were 26% off, mostly too low, which misses (rev-vdW-DF2 was 26% off, mostly too low, and misses). The 14 free-energy barriers to a layer's decomposition on metals were 51% off, mostly too high, which misses, and is no better than guessing one value for all (rev-vdW-DF2 was 50% off, and misses). The worst was four times too high, in a perfect layer that left its fragments no free site, and 3 more layers gave no value. The 10 chances that a precursor reacts at a collision were 4.2 decades off, too high in 8, which misses, and is no better than guessing one value for all (rev-vdW-DF2 was 4.0 decades off, too high in 8, and misses). About half of those references are our estimates from the dose that saturates a face, whereas the calculation is for its best site. The 12 chances that H₂ or CH₄ reacts at a collision with a metal were 1.6 decades off, too high in 12, which passes (rev-vdW-DF2 was 1.0 decades off, too high in 10, and passes). The 43 full layers' densities were 27% off, which misses. On metals the outcome was right for 42 of 43 molecules that react on heating, and 18 of 27 that leave whole, which misses. Another 5 of its slowest cases hadn't ended. No rate was checked for a precursor of Mo, Ru or Hf, on a native oxide, or for any precursor on a layer.", "definitions": "Energies are electronic ones, in eV, with no zero-point term. A binding energy, a top and a reaction energy count from the surface and the molecule apart, and are negative where they lie lower. A reaction's top is its highest saddle, or what stands in for one, and its products may lie higher still. Its barrier is that top above the whole molecule's bound state, as it's given. No barrier was searched between that state and the gas or a path's start, so the desorption barrier is taken as the binding's size. A reaction's values are those of the site where its path was followed, and its product may lie lower at another. A table of the fastest reaction's rates takes each method's own fastest at each temperature. A star marks what is bound to the surface, and ·H a molecule or ligand that has taken up a hydrogen.", "rates": {"about": "Rates are by transition-state theory, from each named method's energies on r²SCAN+rVV10's structures, with a value for each temperature. The spread is the range of the methods' logarithms. rev-vdW-DF2 and optB88-vdW are close kin, so their agreement shows little. Gases are ideal, with their translation, rigid rotation, symmetry number and spin. Calculated vibrations are r²SCAN+rVV10's harmonic ones, of the whole molecule and of the surface's light atoms that it engages. A small imaginary one counts as real, and any under 50 cm⁻¹ is raised to that. Estimated vibrations come from a rule of ours, which turns a gas's rigid motions into soft vibrations and is fitted to calculated ones, so their prefactors are only typical ones. On 919 calculated states, most of them outside that fit, it misses the free energy's thermal part by 12% on average (about 13-fold in a rate at 280 °C), and by far more with bulky ligands, so it's shifted to match a like calculated state where there is one. Every site is taken to cover 0.2 nm², to match the calculated one, to ignore its neighbours and to trap each molecule that strikes it while it's empty. Desorption follows from that by detailed balance. “At once” marks a constant over kT/h, about 10¹³ s⁻¹, where this theory fails and no spread is given. A reaction's rate is how fast an unreacted site is converted for good, if that were its only reaction. A product can fall back until its by-product leaves, or until a further step uses it up, which is assumed to take a second. Only the time that a site spends unreacted is counted, so a rate can exceed that step's. An H atom that splits off an arriving molecule on a metal is assumed not to return. The rate includes the wait for a molecule, so it can't exceed the collisions, and methods that all reach that limit may still differ on the barrier. Tunnelling, other conformers and a weakly bound molecule's free gliding are left out, so the spread isn't the whole error. These are single steps on an ideal face, and not rates of growth.", "celsius": [150, 250, 350], "pressures_Pa": {"precursor": 10, "co-reactant": 100}}, "surfaces": {"Ru(0001)": {"is": "bare Ru(0001)", "work_function_eV": {"r²SCAN+rVV10": 5.15}}, "chlorinated Si₃N₄": {"is": "β-Si₃N₄(0001) with 6.0 Cl and 6.0 NH per nm²", "note": "The crystal's own narrow channels run straight through the slab, to its held back. Its lowest empty level lies at its back.", "slab's_band_edges_from_the_vacuum_eV": {"r²SCAN+rVV10": {"highest_filled": -6.46, "lowest_empty": -1.82}, "HSE06-D3(BJ)": {"highest_filled": -7.08, "lowest_empty": -2.04}}}}, "precursor_on_the_clean_surfaces": {"Ru(0001)": {"cell": "1.01 nm², 64 atoms before the gas, 3×3 k-points and 540 eV", "doubts": ["Some of these results are doubtful; see the notes after them."], "whole_molecule": {"held_by": "9 bonds between its O and the face's Ru and 1 bond between its Ru and the face's Ru", "shortest_distances_Å": {"its O to the face's Ru": 2.13, "its Ru to the face's Ru": 2.78}, "its_most_stretched_bond": "Ru–O, by 17%", "bader_charge_of_the_bound_molecule_e": -1.9, "binding_energy_eV": {"r²SCAN+rVV10": -4.76, "rev-vdW-DF2": -4.09, "optB88-vdW": -4.15, "spread": "0.67 eV (14%)"}, "vibrations": "calculated", "desorption": {"log10_prefactor_per_second_at_250_C": 16.8, "log10_rate_constant_per_second": {"r²SCAN+rVV10": [-39.2, -28.5, -21.2], "rev-vdW-DF2": [-31.1, -21.9, -15.7], "optB88-vdW": [-31.9, -22.5, -16.2], "spread": [8.1, 6.6, 5.5]}}}, "fastest_reaction_by_r²SCAN+rVV10_at_250_C": {"equation": "RuO₄ → RuO₃* + O*", "doubts": ["Some of these results are doubtful; see the notes after them."], "sort": "scission of its Ru–O bond", "lengths_at_its_top_Å": {"Ru–O, parting": 2.31}, "bader_charge_of_the_gas's_atoms_at_its_end_e": -2.4, "barrier_eV": "Its top lies below the bound state that is given.", "top_eV": {"r²SCAN+rVV10": -5.26, "rev-vdW-DF2": -4.54, "optB88-vdW": -4.56, "spread": "0.72 eV (14%)"}, "reaction_energy_eV": {"r²SCAN+rVV10": -5.64, "rev-vdW-DF2": -4.83, "optB88-vdW": -4.86, "spread": "0.81 eV (14%)"}, "vibrations": "calculated", "notes_on_the_results": {"doubts": ["One of its bonds parts where no saddle was located, so its saddle is that of another stage.", "Its reaction energy is that of a lower form of the product, to which no way was calculated."]}}, "log10_rate_of_the_fastest_reaction_per_site_per_second": {"r²SCAN+rVV10": [4.3, 4.3, 4.2], "rev-vdW-DF2": [4.3, 4.3, 4.2], "optB88-vdW": [4.3, 4.3, 4.2], "spread": [0.0, 0.0, 0.0]}, "notes_on_the_results": {"doubts": ["The search for poses also met a reacted state (RuO₄ → RuO₂* + O* + O*) at about -6.7 eV in r²SCAN+rVV10, below the bound molecule and every product on the surface that is given. No path to it is given, so the molecule may be held more firmly than these values and rates suggest.", "One of its paths starts from a minimum at about -5.3 eV in r²SCAN+rVV10, which lies below the bound molecule but wasn't counted as whole. A molecule that settles there is held more firmly, and may face higher barriers, than is given."]}}, "chlorinated Si₃N₄": {"cell": "1.50 nm², 141 atoms before the gas, 1×1 k-points and 540 eV", "whole_molecule": {"held_by": "no bond or hydrogen bond, going by distances", "shortest_distances_Å": {"its O to the face's Cl": 3.18}, "bader_charge_of_the_bound_molecule_e": -0.03, "binding_energy_eV": {"r²SCAN+rVV10": -0.28, "rev-vdW-DF2": -0.22, "optB88-vdW": -0.32, "HSE06-D3(BJ)": -0.33, "spread": "0.11 eV (39%)"}, "vibrations": "calculated", "desorption": {"log10_rate_constant_per_second": {"r²SCAN+rVV10": [12.9, "at once", "at once"], "rev-vdW-DF2": ["at once", "at once", "at once"], "optB88-vdW": [12.5, 13.0, "at once"], "HSE06-D3(BJ)": [12.3, 12.9, "at once"]}}}, "fastest_reaction_by_r²SCAN+rVV10_at_250_C": {"equation": "Cl* + RuO₄ → RuO₄Cl*, bound by one of its O in the place of that Cl", "sort": "insertion of its Ru=O into the face's bond to Cl", "lengths_at_its_top_Å": {"Cl–Si, parting": 2.59, "Ru–Cl, forming": 2.7, "O–Si, forming": 1.88}, "bader_charge_of_the_gas's_atoms_at_its_end_e": -0.59, "barrier_eV": {"r²SCAN+rVV10": 1.77, "rev-vdW-DF2": 1.72, "optB88-vdW": 1.71, "HSE06-D3(BJ)": 1.97, "spread": "0.26 eV (15%)"}, "top_eV": {"r²SCAN+rVV10": 1.49, "rev-vdW-DF2": 1.5, "optB88-vdW": 1.39, "HSE06-D3(BJ)": 1.64, "spread": "0.25 eV (17%)"}, "reaction_energy_eV": {"r²SCAN+rVV10": 0.1, "rev-vdW-DF2": 0.23, "optB88-vdW": 0.05, "HSE06-D3(BJ)": 0.24, "spread": "0.19 eV (190%)"}, "vibrations": "calculated", "log10_prefactor_per_second_at_250_C": 11.4, "notes_on_the_results": {"doubts": ["A path with a saddle 0.21 eV lower was passed over, for its poorer product or its other stages."]}}, "log10_rate_of_the_fastest_reaction_per_site_per_second": {"r²SCAN+rVV10": [-18.1, -14.6, -13.4], "rev-vdW-DF2": [-18.2, -15.1, -14.4], "optB88-vdW": [-16.9, -13.8, -13.0], "HSE06-D3(BJ)": [-19.9, -16.1, -14.5], "spread": [3.0, 2.3, 1.5]}, "other_reactions": [{"equation": "N–H* + RuO₄ → N–RuO₃(OH)*", "r²SCAN+rVV10": {"top_eV": 2.74, "reaction_energy_eV": 2.63}, "notes_on_the_results": {"doubts": ["At 250 °C its product mostly falls back."]}}]}}, "co_reactant_on_the_clean_surface": {"Ru(0001)": {"cell": "1.01 nm², 64 atoms before the gas, 3×3 k-points and 510 eV", "doubts": ["Some of these results are doubtful; see the notes after them."], "whole_molecule": {"held_by": "2 bonds between its H and the face's Ru", "shortest_distances_Å": {"its H to the face's Ru": 1.7}, "its_most_stretched_bond": "H–H, by 28%", "bader_charge_of_the_bound_molecule_e": -0.07, "binding_energy_eV": {"r²SCAN+rVV10": -0.68, "rev-vdW-DF2": -0.51, "optB88-vdW": -0.43, "spread": "0.25 eV (37%)"}, "vibrations": "calculated", "desorption": {"log10_prefactor_per_second_at_250_C": 14.7, "log10_rate_constant_per_second": {"r²SCAN+rVV10": [7.1, 8.5, 9.5], "rev-vdW-DF2": [9.1, 10.2, 10.9], "optB88-vdW": [10.1, 11.0, 11.6], "spread": [3.0, 2.5, 2.1]}}}, "fastest_reaction_by_r²SCAN+rVV10_at_250_C": {"equation": "H₂ → H* + H*", "doubts": ["Some of these results are doubtful; see the notes after them."], "sort": "scission of its H–H bond", "lengths_at_its_top_Å": {"H–H, parting": 1.17}, "bader_charge_of_the_gas's_atoms_at_its_end_e": -0.56, "barrier_eV": {"r²SCAN+rVV10": 0.02, "rev-vdW-DF2": 0.03, "optB88-vdW": 0.04, "spread": "0.02 eV"}, "top_eV": {"r²SCAN+rVV10": -0.66, "rev-vdW-DF2": -0.48, "optB88-vdW": -0.38, "spread": "0.28 eV (42%)"}, "reaction_energy_eV": {"r²SCAN+rVV10": -1.38, "rev-vdW-DF2": -1.17, "optB88-vdW": -1.04, "spread": "0.34 eV (25%)"}, "vibrations": "calculated", "notes_on_the_results": {"doubts": ["By r²SCAN+rVV10 at 250 °C its H could return within a second, so its rate holds only if that H is carried off."]}}, "log10_rate_of_the_fastest_reaction_per_site_per_second": {"r²SCAN+rVV10": [6.3, 6.2, 6.2], "rev-vdW-DF2": [6.3, 6.2, 6.2], "optB88-vdW": [6.3, 6.2, 6.2], "spread": [0.0, 0.0, 0.0]}, "notes_on_the_results": {"doubts": ["The bound molecule has a bond far longer than in the gas (H–H, by 28%), so it's only loosely called whole."]}}}, "comparison": {"about": "These are calculated steps on ideal slabs, and no forecast of whether or where a film grows, even where the methods agree. A rule that we built on such steps called 22 of 50 published cases of selective deposition rightly (44%), where always saying “no selectivity” gets 25. What follows comes from the same states as the rates above. The precursor's uptake is how often an empty site gains it for at least a second. Where the bound molecule stays that long, every collision is assumed to count, less any that a calculated saddle before that state turns back. Otherwise it's the collisions times the chance of its likeliest reaction that leaves its central atom there. It has a range where a product can fall back or carry that atom off, or where the whole molecule, if it ignored its neighbours, would fill most sites but leaves within a second, as the further step that uses that state up takes a second or no time. Where r²SCAN+rVV10 has a by-product leave within that second, its calculated exit is the further step, and gives no range.", "log10_of_the_precursor's_uptake_on_Ru(0001)_over_that_on_chlorinated Si₃N₄": {"r²SCAN+rVV10": [22.4, 18.9, "16.4 to 17.6"], "rev-vdW-DF2": [22.5, 19.4, "16.4 to 18.6"], "optB88-vdW": [21.2, 18.0, "15.5 to 17.2"], "spread": [1.3, 1.4, 1.4]}, "at_250_C": "By r²SCAN+rVV10, on Ru(0001) the precursor binds by 4.8 eV and stays, and is assumed to be taken up at every collision, which is an upper limit, as any barrier on its way in is left out. On chlorinated Si₃N₄ the precursor is taken up by reacting (Cl* + RuO₄ → RuO₄Cl*, bound by one of its O in the place of that Cl), at under 10^-10 s⁻¹. On chlorinated Si₃N₄ that reaction may have an easier way than the one that is given, so the rate may be too low. Its calculated uptake is at least tenfold faster on Ru(0001) by all 3 methods."}}